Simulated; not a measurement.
{"formula": "LaNiPdP2", "space_group": "P4/nmm", "property": "relaxed structure and formation energy", "method": {"name": "r²SCAN", "program": "dft", "known_error": "On compounds other than oxides and halides in our tests, it missed measured formation enthalpies by 0.06 eV per atom and volumes by 1.6% on average. Its competing phases and elements may have used any of our builds. Put on one zero, their energies agreed within 0.13 meV per atom in nine of ten, but about one magnetic run in fifty ended in another state."}, "notes": ["A learned potential took the relaxation's first steps, and DFT finished it. No distortion of lower symmetry was looked for, except any that an order of spins or orbitals brings, so the crystal may be unstable against one.", "The hull is built from a list of measured and predicted phases of these elements, in the same method. Most of those were relaxed by a learned potential and then loosely by DFT, which in a few left the potential's cell as it was.", "In our tests the cohesive energies of 22 transition metals missed by 0.4 eV per atom on average, and a compound carries its elements' errors in proportion.", "The states at the Fermi level are averaged over about 0.1 eV.", "A label such as P1 counts that element's sites, in the structure's order.", "Our list of phases has no other structure of this formula, so none was compared."], "structure": {"origin_choice": 2, "cell": {"a": 4.209, "c": 9.367}, "sites": [["La", "2c", 0.25, 0.25, 0.2608], ["Ni", "2c", 0.25, 0.25, 0.6042], ["Pd", "2a", 0.75, 0.25, 0], ["P", "2b", 0.75, 0.25, 0.5], ["P", "2c", 0.25, 0.25, 0.8529]], "relaxed_in": "r²SCAN", "before_relaxation": {"source": "a calculated one from the Open Quantum Materials Database", "space_group": "P4/nmm", "origin_choice": 2, "cell": {"a": 4.21, "c": 9.402}, "sites": [["La", "2c", 0.25, 0.25, 0.2618], ["Ni", "2c", 0.25, 0.25, 0.6061], ["Pd", "2a", 0.75, 0.25, 0], ["P", "2b", 0.75, 0.25, 0.5], ["P", "2c", 0.25, 0.25, 0.853]]}}, "values": {"formation_energy_eV_per_atom": -1.102, "energy_above_hull_meV_per_atom": 0, "cohesive_energy_eV_per_atom": 4.99, "band_gap_eV": 0.0, "states_at_fermi_level_per_eV_per_atom": 0.36, "unenhanced_sommerfeld_coefficient_mJ_per_K2_per_mol_of_atoms": 0.84, "density_g_per_cm3": 7.32, "volume_Å3_per_atom": 16.6, "magnetic_order": "none", "dimensions_of_bonding": 3, "is_polar": false, "nearest_neighbours_Å": {"Ni–P": 2.32, "Pd–P": 2.52, "La–P": 3.07}, "neighbours": {"La": "8 P (4 at 3.07 and 4 at 3.16 Å), 5 Ni (1 at 3.22 and 4 at 3.23 Å) and 4 Pd at 3.22 Å [1 more P at 3.82 Å]", "Ni": "5 P (4 at 2.32 and 1 at 2.33 Å) and 5 La (1 at 3.22 and 4 at 3.23 Å) [NiP₅ square pyramid]", "Pd": "4 P at 2.52 Å, 4 Pd at 2.98 Å and 4 La at 3.22 Å [PdP₄ tetrahedron, angles 107 to 114°]", "P1": "4 Ni at 2.32 Å and 4 La at 3.07 Å", "P2": "1 Ni at 2.33 Å, 4 Pd at 2.52 Å and 4 La at 3.16 Å"}, "shortest_distances_of_other_pairs_Å": {"Ni–Ni": 3.56}, "lowest_mixture_of_other_formulas": [{"formula": "La2Pd4P3", "space_group": "I-4m2", "share_of_atoms": 0.45, "formation_energy_eV_per_atom": -1.188, "structure_is_by_analogy": true}, {"formula": "LaNi5P3", "space_group": "Cmcm", "share_of_atoms": 0.272, "formation_energy_eV_per_atom": -0.864, "structure_is_from": "the Materials Project"}, {"formula": "La6Ni6P17", "space_group": "I-43m", "share_of_atoms": 0.236, "formation_energy_eV_per_atom": -1.038, "structure_is_from": "the Materials Project"}, {"formula": "LaP", "space_group": "Fm-3m", "share_of_atoms": 0.042, "formation_energy_eV_per_atom": -1.823, "structure_is_from": "the Materials Project"}], "energy_above_that_mixture_meV_per_atom": -11}, "notes_on_the_results": {"notes": ["Through its 8 P, La shares faces with 4 La and 5 Ni, edges with 4 La and 4 Pd, and corners with 4 La, 4 Ni and 8 Pd. Through its 5 P, Ni shares faces with 5 La, edges with 4 Ni, and corners with 4 La, 4 Ni (Ni–P–Ni 130°) and 4 Pd. Through its 4 P, Pd shares edges with 4 La and 4 Pd, and corners with 8 La, 4 Ni and 4 Pd (Pd–P–Pd 114°).", "The formation energy is relative to double hcp La, ferromagnetic fcc Ni, fcc Pd (ferromagnetic in r²SCAN, unlike the real metal; the moments lower that metal by about 10 meV per Pd atom) and black P (measured enthalpies usually start from red P or else from white P, which lies higher).", "The relaxed crystal is itself among the listed phases, one from OQMD.", "No lower state came from starting with parallel or opposed spins."]}, "run_times": {"relaxation_and_ground_state": ["The learned potential PET-OMat, first guess at the structure, which DFT may not use (10 atoms): 10 s on 4 vCPUs (AMD EPYC).", "r²SCAN single point, 10 runs: from 8 s (10 atoms, 216 k-points, light settings) to 37 s (20 atoms, 98 k-points, spin-polarised, light settings) on 4 vCPUs (AMD EPYC), summing to 3.4 min.", "r²SCAN single point, 2 runs (20 atoms, 108 k-points, spin-polarised, light settings): 17 to 20 s each on 16 vCPUs (AMD EPYC).", "r²SCAN relaxation, 2 runs (10 atoms): 12 s (576 k-points, 4 steps) and 13 s (256 k-points, 6 steps) on 16 vCPUs (AMD EPYC).", "r²SCAN single point with band energies (10 atoms, 294 k-points, bands at 144 k-points): 12 s on 16 vCPUs (AMD EPYC).", "Together these used 34 vCPU-minutes."]}}